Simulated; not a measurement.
{"formula": "Ba3V4O13", "space_group": "C2/c", "property": "relaxed structure and formation energy", "method": {"name": "r²SCAN", "program": "dft", "known_error": "On oxides and halides in our tests, it missed measured formation enthalpies by 0.07 eV per atom and volumes by 1% on average. Its competing phases and elements may have used one too. Put on one zero, their energies agreed within 0.13 meV per atom in nine of ten, but about one magnetic run in fifty ended in another state."}, "notes": ["The hull is built from a list of measured and predicted phases of these elements, in the same method. Most of those were relaxed by a learned potential and then loosely by DFT, which in a few left the potential's cell as it was.", "In our tests the cohesive energies of 22 transition metals missed by 0.4 eV per atom on average, and a compound carries its elements' errors in proportion.", "A label such as Ba1 counts that element's sites, in the structure's order.", "The formation energy is relative to bcc Ba, bcc V and O₂ molecules.", "Our list of phases has no other structure of this formula, so none was compared.", "In our tests on thirteen oxides of pentavalent V, the gap in r²SCAN was from 13% narrower than the measured one to 30% wider, and more often wider."], "structure": {"cell": {"a": 15.966, "b": 8.878, "c": 10.243, "beta": 111.6}, "sites": [["Ba", "4e", 0, 0.1001, 0.25], ["Ba", "8f", 0.2028, 0.1713, 0.6899], ["V", "8f", 0.0904, 0.1929, -0.0018], ["V", "8f", 0.1108, 0.4769, 0.3646], ["O", "4e", 0, 0.4228, 0.25], ["O", "8f", 0.0198, 0.1585, 0.5459], ["O", "8f", 0.1107, 0.3933, -0.0063], ["O", "8f", 0.1297, 0.096, 0.8914], ["O", "8f", 0.1438, 0.1379, 0.166], ["O", "8f", 0.162, 0.3188, 0.4357], ["O", "8f", 0.1668, 0.4517, 0.7725]], "relaxed_in": "r²SCAN", "before_relaxation": {"source": "a measured one from the Crystallography Open Database", "space_group": "C2/c", "cell": {"a": 16.1, "b": 8.947, "c": 10.173, "beta": 114.39}, "sites": [["Ba", "4e", 0, 0.1186, 0.25], ["Ba", "8f", 0.2056, 0.1639, 0.6982], ["V", "8f", 0.092, 0.1864, 0.0027], ["V", "8f", 0.1147, 0.4885, 0.3688], ["O", "4e", 0, 0.437, 0.25], ["O", "8f", 0.0202, 0.1669, 0.5463], ["O", "8f", 0.1273, 0.3801, 0.0062], ["O", "8f", 0.1277, 0.0811, 0.9004], ["O", "8f", 0.1455, 0.1336, 0.1771], ["O", "8f", 0.1645, 0.3283, 0.4408], ["O", "8f", 0.1674, 0.4442, 0.7731]]}}, "values": {"formation_energy_eV_per_atom": -2.955, "energy_above_hull_meV_per_atom": 2, "cohesive_energy_eV_per_atom": 6.04, "band_gap_eV": 3.38, "gap_is_direct": false, "least_direct_gap_eV": 3.43, "density_g_per_cm3": 4.05, "volume_Å3_per_atom": 16.88, "magnetic_order": "none", "dimensions_of_bonding": 3, "is_polar": false, "nearest_neighbours_Å": {"V–O": 1.65, "Ba–O": 2.68}, "neighbours": {"Ba1": "11 O at 2.68 to 3.23 Å", "Ba2": "9 O (8 at 2.75 to 2.90 and 1 at 3.55 Å) and 1 V at 3.48 Å [1 more O at 3.70 Å]", "V1 and V2": "4 O at 1.65 to 1.81 Å [VO₄ tetrahedron, angles 106 to 113°]", "O1": "2 V at 1.79 Å (149° apart) and 1 Ba at 2.87 Å", "O2, O5 and O6": "1 V at 1.65 to 1.69 Å and 3 Ba at 2.75 to 3.23 Å", "O3": "2 V at 1.75 and 1.81 Å (136° apart) and 1 Ba at 3.55 Å", "O4 and O7": "1 V at 1.65 to 1.68 Å and 2 Ba at 2.68 to 2.80 Å"}, "shortest_distances_of_other_pairs_Å": {"V–V": 3.3}, "lowest_mixture_of_other_formulas": [{"formula": "Ba2V2O7", "space_group": "P-1", "share_of_atoms": 0.55, "formation_energy_eV_per_atom": -3.049, "structure_is_from": "the Materials Project"}, {"formula": "BaV2O6", "space_group": "C222", "share_of_atoms": 0.45, "formation_energy_eV_per_atom": -2.843, "structure_is_from": "the Materials Project"}], "energy_above_that_mixture_meV_per_atom": 2}, "measured": ["Measured at an unlisted temperature: a = 16.100 Å, b = 8.947 Å, c = 10.173 Å and β = 114.39° (Gatehouse et al., Journal of Solid State Chemistry 71, 390, 1987; COD 1529972). The relaxed volume is 1.1% larger. In the measured cell, the relaxed fractional coordinates put every atom within 0.28 Å of its measured place.", "Measured: volume 16.68 Å³/atom (diffraction)."], "notes_on_the_results": {"notes": ["DFT reaches this structure both by itself and after a learned potential has taken the relaxation's first steps. No distortion of lower symmetry was looked for, except any that an order of spins or orbitals brings, so the crystal may be unstable against one.", "Through its 11 O, Ba1 shares faces with 2 Ba, and edges with 6 Ba and 6 V. Through its 9 O, Ba2 shares a face with 1 Ba, edges with 5 Ba and 2 V, and corners with 6 V. Through its 4 O, V1 shares edges with 3 Ba, and corners with 3 Ba and 1 V (V–O–V 136°). Through its 4 O, V2 shares edges with 2 Ba, and corners with 3 Ba and 2 V (V–O–V 136 to 149°).", "The relaxed crystal is itself among the listed phases, one from the Materials Project, and the Materials Project or the COD lists a sample in its space group.", "No moments survive from a start with parallel spins.", "The band gap is indirect, from the zone-boundary point k = (0, 0, 0.5) to the zone-boundary point k = (1, 0, 0). The least direct gap lies at the zone-boundary point k = (0.5, 0.5, −0.5). Here k is in the reciprocal axes of the conventional cell."]}, "run_times": {"relaxation_and_ground_state": ["The learned potential PET-OMat, first guess at the structure, which DFT may not use (40 atoms): 14 s on 4 vCPUs (AMD EPYC).", "r²SCAN single point, 3 runs (40 atoms): from 33 s (18 k-points, spin-polarised) to 38 s (60 k-points) on 4 vCPUs, summing to 1.8 min.", "r²SCAN relaxation (40 atoms, 18 k-points, 9 steps): 4 s on one H100 GPU.", "r²SCAN relaxation (40 atoms, 12 k-points, 7 steps): 30 s on 4 vCPUs (AMD EPYC 9R45).", "r²SCAN single point with band energies (40 atoms, 18 k-points, bands at 46 k-points): 29 s on 16 vCPUs (AMD EPYC).", "r²SCAN single point with band energies (40 atoms, 18 k-points, bands at 32 k-points): 5 s on one H100 GPU.", "Together these used 18 vCPU-minutes and 9 s of an H100."]}}